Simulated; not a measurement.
{"formula": "Na6HgF12", "space_group": "R-3", "property": "band gap", "method": {"name": "HSE06, without phonons or spin–orbit coupling", "program": "dft", "known_error": "In our tests HSE06 and r²SCAN disagreed on which magnets are half-metals, as on Co₂MnSi and Co₂FeSi, and we have no test of one spin's gap against measurement."}, "notes": ["HSE06 exaggerates a metal's splitting of the spins, and can make a half-metal of one that really has no such gap, or no moments.", "The calculation keeps the crystal's symmetry, so it could miss a gap that needs orbitals or charges to order, or atoms to pair.", "The remaining notes are on the crystal's structure and ground state.", "Without a U, r²SCAN can turn an insulating oxide or halide with moments into a metal.", "r²SCAN can give a metal moments that are too large, or that the real one lacks, and can choose the wrong order."], "caution": "The crystal's structure or ground state is in some doubt; see the notes after the results.", "values": {"band_gap_eV": 0.0, "gap_of_one_spin_eV": 7.24, "sizes_of_the_largest_moments_within_atomic_spheres_μB": {"Hg": 0.59, "F": 0.34}}, "structure": {"cell": {"a": 9.899, "c": 9.313}, "sites": [["Na", "18f", 0.0596, 0.2599, 0.6445], ["Hg", "3a", 0, 0, 0], ["F", "18f", 0.0523, 0.2023, 0.8889], ["F", "18f", 0.0583, 0.2383, 0.3959]], "relaxed_in": "r²SCAN", "starting_structure": "a calculated one from the Alexandria database"}, "ground_state": {"method": "r²SCAN", "program": "dft", "energy_above_hull_meV_per_atom": 51, "band_gap_eV": 0.0, "band_gap_with_spin_orbit_eV": 0.0, "magnetic_order": "ferromagnetic"}, "notes_on_the_results": {"notes": ["It is a half-metal in HSE06: the majority spin has a gap of 7.24 eV, with the Fermi level about 2.1 eV above the gap's lower edge.", "In r²SCAN it is a half-metal too.", "The remaining notes are on the crystal's structure and ground state.", "The Hg ions lie on a symmetry axis and, by a rough count from the net moment, may have their d level partly filled. Uniform strains that split it led to no clearly lower state, but no run started from a Jahn–Teller distortion that alternates from ion to ion. So r²SCAN could have missed a gap that needs such a distortion, or an order of the orbitals or charges.", "The ground state's Fermi level lies about 0.2 eV above a gap of about 0.7 eV, with 1 electron between them for every 19 atoms."]}, "run_times": {"this_property": ["HSE06 single point with band energies (19 atoms, 4×4×4 k-mesh, bands at 5 k-points, spin-polarised): 45 s on 16 vCPUs (AMD EPYC)."]}}